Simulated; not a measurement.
{"formula": "RbLiMoCl6", "space_group": "C2", "property": "magnetic ground state among collinear orders", "method": {"name": "r²SCAN+U+rVV10 (U = 2.7 eV on Mo)", "program": "dft", "known_error": "On oxides and halides with a U in our tests, it told rightly whether a magnet has a net moment or is an antiferromagnet in 158 of 184, missed measured ordered moments by 0.3 μB on average, and gave an order to 10 of 11 that really have none. Its competing phases and elements may have used any of our builds. Put on one zero, their energies agreed within 0.13 meV per atom in nine of ten, but about one magnetic run in fifty ended in another state."}, "notes": ["The moments are spins alone, and a site's is that within a sphere whose radius is about 0.4 of its atom's shortest bond. That holds only a third to three quarters of a 4d or 5d ion's spin.", "With a U, an order of the d orbitals can distort a crystal far more than it really does."], "caution": "Some of these results are doubtful; see the notes after them.", "structure": {"cell": {"a": 6.454, "b": 10.971, "c": 7.22, "beta": 91.02}, "sites": [["Rb", "2a", 0, 0, 0], ["Li", "2b", 0, 0.6756, 0.5], ["Mo", "2b", 0, 0.333, 0.5], ["Cl", "4c", 0.1355, 0.4959, 0.6891], ["Cl", "4c", 0.1741, 0.1905, 0.6931], ["Cl", "4c", 0.1968, 0.8229, 0.6952]], "relaxed_in": "r²SCAN+U+rVV10 (U = 2.7 eV on Mo)", "starting_structure": "a calculated one from the Alexandria database"}, "values": {"magnetic_order": "ferromagnetic", "kind_of_order_is_decided_in_this_method": false, "net_moment_μB_per_formula_unit": 2.0, "magnetisation_T": 0.091, "site_moments_μB": {"Mo": 1.44}, "list_of_orders": [{"order": "spins opposed in none of the Mo–Mo pairs at 6.36 Å, none at 6.45 Å and all at 7.22 Å", "energy_meV_per_magnetic_atom": -0.1}, {"order": "parallel spins", "energy_meV_per_magnetic_atom": 0}, {"order": "spins opposed in half of the Mo–Mo pairs at 6.36 Å, all at 6.45 Å and all at 7.22 Å", "energy_meV_per_magnetic_atom": 0.9}, {"order": "spins opposed in half of the Mo–Mo pairs at 6.36 Å, all at 6.45 Å and none at 7.22 Å", "energy_meV_per_magnetic_atom": 1.0}, {"order": "spins opposed in all of the Mo–Mo pairs at 6.36 Å, none at 6.45 Å and all at 7.22 Å", "energy_meV_per_magnetic_atom": 2.4}]}, "ground_state": {"method": "r²SCAN+U+rVV10", "program": "dft", "energy_above_hull_meV_per_atom": 49}, "notes_on_the_results": {"notes": ["By their coarse meshes of k-points, the list's energies can be several meV off.", "The crystal's relaxation began in space group P312 with 9 atoms in the primitive cell, and didn't keep that symmetry.", "The magnetic order is undecided, since the lowest states are too close to rank with confidence. One of them has opposed spins and no net moment, and the values are for another.", "No state is clearly lower than this one, of those found from eight collinear starts. The list's distances and energies, per Mo, are from rougher runs with fewer k-points, on the structure relaxed from parallel spins. With the full k-points, and relaxed only where that promised a gain, the best other state lies 0.1 meV per Mo lower. That is so slight that parallel spins are shown by convention. The gap depends on the order: in r²SCAN+U+rVV10 and on the same k-points, another state, with opposed spins and no net moment, has a gap that is 0.08 eV wider. In the rougher runs, an opposed order at +1.0 meV per Mo has a gap in r²SCAN+U+rVV10 that is 0.17 eV wider than parallel spins'. The list leaves out further states, from +1.2 up.", "The electrons with a U may settle in several states, and this is the lowest that a search found in this cell. The orbitals with a U have less symmetry than the starting structure, and the atoms were free to follow. A run that starts from free atoms' orbitals, with high parallel spins, ends instead in a metal. That lies 31 meV per atom above the lowest state that a search of the orbitals finds, with both on a starting guess that a learned potential had relaxed and DFT hadn't.", "The gap in r²SCAN+U+rVV10 may be too narrow, but a U on Mo or W can also open a gap in a crystal that is really a metal."]}}